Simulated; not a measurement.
{"formula": "Ca4Si2O7F2", "space_group": "P2_1/c", "property": "point defect", "of": {"defect": "Si vacancy", "site": ["Si", "4e", 0.227, 0.194, 0.6326]}, "method": {"name": "HSE06 supercell at one k-point, with the atoms held where r²SCAN left them after a search in PBEsol, and corrected for its size", "program": "VASP 6.6.1, with our DFT code for the band gap and the permittivities, and pydefect 0.10.1 for the correction"}, "notes": ["Only the nearest neighbours are listed, so longer bonds may be left out.", "The remaining notes are on the crystal's structure and ground state.", "The gap in r²SCAN is typically 20 to 30% too narrow, by our tests."], "caution": "Some of these results are doubtful; see the notes after them.", "values": {"host_band_gap_eV": 6.45, "stable_charges": [3, 2, 1, 0, -2, -4], "transition_levels": [{"charges": "+3/+2", "above_valence_band_eV": 0.19, "below_conduction_band_eV": 6.26}, {"charges": "+2/+1", "above_valence_band_eV": 0.89, "below_conduction_band_eV": 5.56}, {"charges": "+1/0", "above_valence_band_eV": 2.09, "below_conduction_band_eV": 4.36}, {"charges": "0/-2", "above_valence_band_eV": 3.38, "below_conduction_band_eV": 3.07}, {"charges": "-2/-4", "above_valence_band_eV": 4.58, "below_conduction_band_eV": 1.87}]}, "structure": {"cell": {"a": 7.524, "b": 10.527, "c": 10.88, "beta": 109.5}, "sites": [["Ca", "4e", 0.0296, 0.0847, 0.3159], ["Ca", "4e", 0.1639, 0.6326, 0.586], ["Ca", "4e", 0.3298, 0.1351, 0.9239], ["Ca", "4e", 0.4703, 0.5964, 0.2007], ["Si", "4e", 0.227, 0.194, 0.6326], ["Si", "4e", 0.3477, 0.6918, 0.8778], ["O", "4e", 0.0887, 0.2358, 0.4904], ["O", "4e", 0.2184, 0.0467, 0.67], ["O", "4e", 0.2291, 0.2187, 0.2559], ["O", "4e", 0.2209, 0.7195, 0.2599], ["O", "4e", 0.3024, 0.5447, 0.8374], ["O", "4e", 0.3612, 0.7324, 0.0242], ["O", "4e", 0.4363, 0.2292, 0.6209], ["F", "4e", 0.0748, -0.0005, 0.8968], ["F", "4e", 0.4274, 0.505, 0.6003]], "relaxed_in": "r²SCAN", "starting_structure": "a measured one from the Crystallography Open Database"}, "ground_state": {"method": "r²SCAN", "program": "our DFT code", "energy_above_hull_meV_per_atom": 0, "magnetic_order": "none"}, "notes_on_the_results": {"notes": ["Charges from +4 to −4 were calculated, in a supercell of 120 atoms whose images lie 11.0 Å apart. There, at one mean-value k-point, away from Γ, VASP relaxed 74 defect structures with PBEsol, and then, with r²SCAN, the best at each charge that the defect held. A relaxation stops, often at its first step in the second functional, once it is predicted to gain under 4 meV more in the first or 8 meV in the second, and that gain is counted. One that runs out of steps may have up to 50 meV left. The size correction (after Kumagai and Oba) uses a static permittivity of 7.8 to 9.0 by axis. Of two sites it is on the one that is lowest at a charge of −4, by 0.06 eV in PBEsol. Its other charges were started only there, and on another site its levels may differ.", "VASP then ran HSE06 on eight of the defect's structures and on the perfect cell, with the atoms held. Those are the states that were stable in r²SCAN or might become so, and the hybrid hasn't tested any other charge. The valence-band top is the perfect cell's highest level, moved by r²SCAN's step from its k-point to the true top, and the gap of 6.5 eV is HSE06's by our DFT code.", "A hybrid can put a charge's structures and spins in another order than r²SCAN does, and tends to favour bonds between anions. So any other one that r²SCAN had relaxed was to be repeated too, if by r²SCAN's differences of energy it would come within 0.2 eV of being stable in HSE06, within 0.5 eV at a charge that HSE06 hadn't yet run, or within 0.8 eV where it has more such bonds than r²SCAN's choice. That added one run, at a charge of +2. For the charge of +2, a state with one more such bond lies 0.04 eV below the first one that HSE06 ran, and takes its place. r²SCAN had put it 0.24 eV above its own choice.", "As the Fermi level rises through the gap, the defect's charge goes from +3 to +2, then +1, then 0, then −2, then −4. (+3/+2) lies 0.19 eV above the valence-band top and 6.26 eV below the conduction-band bottom. (+2/+1) lies 0.89 eV above the valence-band top and 5.56 eV below the conduction-band bottom. (+1/0) lies 2.09 eV above the valence-band top and 4.36 eV below the conduction-band bottom. (0/−2) lies 3.38 eV above the valence-band top and 3.07 eV below the conduction-band bottom. It takes more than one electron at once (negative U), and there the charge −1 lies 0.46 eV higher. (−2/−4) lies 4.58 eV above the valence-band top and 1.87 eV below the conduction-band bottom. It takes more than one electron at once (negative U), and there the charge −3 lies 0.30 eV higher.", "Counting from the valence-band top, the study from r²SCAN's energies, in the same gap, has (+3/+2) at 0.25 eV; (+2/+1) at 0.98 eV; (+1/0) at 2.08 eV; (0/−2) at 3.29 eV; (−2/−4) at 4.45 eV.", "At a charge of −4, one O atom nearby moves 1.0 Å away from the site, and then has 1 Si at 1.60 Å and 2 Ca at 2.30 to 2.42 Å, while 5 other O atoms move 0.5 to 0.9 Å. At a charge of −2, one Ca atom nearby moves 1.5 Å towards the site, and then has 3 O at 2.17 to 2.35 Å and 2 F at 2.40 to 2.54 Å, while one other Ca atom moves 0.8 Å towards the site, and two O have formed a bond of 1.48 Å. At a charge of 0, one O atom nearby moves 1.8 Å, into the empty site, and then has 2 O at 1.45 Å. At a charge of +1, with one unpaired electron and 97% of the atoms' spin on three O, one O atom nearby moves 1.8 Å, into the empty site, and then has 2 O at 1.33 to 1.36 Å. At a charge of +2, one O atom nearby moves 1.9 Å, into the empty site, and then has 2 O at 1.42 Å, while one other O atom moves 1.3 Å, and 4 atoms have between them formed 3 O–O bonds of 1.41 to 1.46 Å. At a charge of +3, with one unpaired electron and 71% of the atoms' spin on two O, one O atom nearby moves 2.0 Å, into the empty site, and then has 1 O at 1.32 Å, while one other O atom moves 1.2 Å, and 4 atoms have between them formed 2 O–O bonds of 1.26 to 1.32 Å.", "At a charge of +3, HSE06 leaves a force of 1.9 eV/Å, net of any in the perfect cell, on an atom, so that state might gain up to some tenths of an eV by relaxing.", "At a charge of −2 at least one starting structure didn't settle, or rearranged the whole cell, and is left out. At a charge of −2 or above, the vacancy's holes can bond the anions around it in many ways. So further starting structures brought those anions together, or moved one towards the empty site. The most promising new structures, if any, were also relaxed in r²SCAN, and count where it finds them clearly lower. A still lower one isn't ruled out. That near the valence-band top, and at so high a charge, (+3/+2) may not lie in the gap at all, given the error of the correction for the cell's size.", "In the study in r²SCAN, the last hole at a charge of +3 and +2 is bound hardly more deeply, if at all, than one that traps itself in the perfect crystal, which gains 1.17 eV with its self-interaction avoided. So it may belong or pass to the host, and those charges may not be stable. HSE06 often makes so wide a gap too narrow, by a few tenths of an eV or, in the widest, by over 2 eV, so levels may lie further from one edge or both than is given, and one just inside the true gap may be missed."], "on_the_method": {"known_error": "This sort of defect wasn't checked systematically, but donors' levels deeper than 0.1 eV were 0.3 eV from measured ones on average, and anion vacancies' 0.5 eV."}}, "run_times": {"this_property": ["Our DFT code, r²SCAN single point (60 atoms, 20 k-points): 13 s on 16 vCPUs (AMD EPYC).", "Our DFT code, HSE06 single point with band energies (60 atoms, 6 k-points, bands at 1 k-point): 3.2 min on 32 vCPUs (AMD EPYC).", "Our DFT code, r²SCAN single point with band energies (60 atoms, 24 k-points, bands at 4 k-points): 23 s on 16 vCPUs (AMD EPYC).", "Our DFT code, r²SCAN DFPT Γ-point phonons, permittivity and Born charges with their ground state (60 atoms, 20 k-points, further k-points of its own for the field's response): 6.3 min on 16 vCPUs (AMD EPYC).", "pydefect, finite-size charge corrections, 74 runs: 2 to 5 s each on 4 vCPUs, summing to 3.6 min.", "Its runs, timed or not, include those on the perfect crystal, and the semilocal search for the defect's structures."]}}